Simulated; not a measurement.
{"series": "Mg on Si in 4H-SiC", "what_changes": "the dopant's concentration, and with it the shape of its ordered array", "about": "These values are gathered from the members' own records, and the series may have further members that aren't given here. A pair of members is compared in the methods that have both. The methods disagree on it if two put it in opposite orders, each by more than any stated margin, and it's otherwise too close to tell if one is within that margin. Signs are counted likewise. A percentage is null where the mean size is within the margin. Agreement between methods doesn't show that they're right.", "quantities": [{"quantity": "free electrons for each dopant, with holes negative", "methods_and_checks": ["Plane-wave PAW calculations in VASP 6.6.1 (our patched build) of ordered supercells with the undoped lattice, on r²SCAN's structures (with rVV10 in a layered host), with no spin–orbit coupling. Our own script unfolds their bands onto the host's."], "members": [{"member": "1.56% of the Si sites (7.6×10²⁰ cm⁻³)", "note": "It takes the site Si 2a, beside 4 C (quasi-cubic). Another site or form lies close, and the other methods might prefer it. In HSE06, r²SCAN, TASK and LAK it has a moment. In r²SCAN, TASK and LAK a band edge isn't well defined. In HSE06 other states lie between the host's edges, so the cell's own gap is narrower.", "HSE06": 0.0, "r²SCAN": 0.0, "TASK": 0.0, "LAK": 0.0}, {"member": "2.78% of the Si sites (1.3×10²¹ cm⁻³)", "note": "It takes the site Si 2a, beside 4 C (quasi-cubic). Another site or form lies close, and the other methods might prefer it. In HSE06, r²SCAN, TASK and LAK it has a moment. In HSE06, r²SCAN, TASK and LAK a band edge isn't well defined.", "HSE06": 0.0, "r²SCAN": 0.0, "TASK": 0.0, "LAK": 0.0}, {"member": "6.25% of the Si sites (3.0×10²¹ cm⁻³)", "note": "It takes the site Si 2a, beside 4 C (quasi-cubic). Another site or form lies close, and the other methods might prefer it. In HSE06, r²SCAN, TASK and LAK it has a moment. In HSE06, r²SCAN, TASK and LAK a band edge isn't well defined.", "HSE06": 0.0, "r²SCAN": 0.0, "TASK": 0.0, "LAK": 0.0}], "agreement": {"margin": 0.15, "all methods": {"on_each_member's_sign": {"agree": 0, "disagree": 0, "too_close_to_tell": 3}, "on_each_pair's_order": {"agree": 0, "disagree": 0, "too_close_to_tell": 3}}, "r²SCAN against HSE06": {"on_each_member's_sign": {"agree": 0, "disagree": 0, "too_close_to_tell": 3}, "on_each_pair's_order": {"agree": 0, "disagree": 0, "too_close_to_tell": 3}, "mean_difference": 0.0, "mean_absolute_difference_as_percent_of_the_mean_size": null, "mean_absolute_difference_in_changes_between_members_as_percent_of_their_mean_size": null}, "TASK against HSE06": {"on_each_member's_sign": {"agree": 0, "disagree": 0, "too_close_to_tell": 3}, "on_each_pair's_order": {"agree": 0, "disagree": 0, "too_close_to_tell": 3}, "mean_difference": 0.0, "mean_absolute_difference_as_percent_of_the_mean_size": null, "mean_absolute_difference_in_changes_between_members_as_percent_of_their_mean_size": null}, "LAK against HSE06": {"on_each_member's_sign": {"agree": 0, "disagree": 0, "too_close_to_tell": 3}, "on_each_pair's_order": {"agree": 0, "disagree": 0, "too_close_to_tell": 3}, "mean_difference": 0.0, "mean_absolute_difference_as_percent_of_the_mean_size": null, "mean_absolute_difference_in_changes_between_members_as_percent_of_their_mean_size": null}}}, {"quantity": "the gap between the cell's own filled and empty bands, at the undoped lattice, in eV", "methods_and_checks": ["Plane-wave PAW calculations in VASP 6.6.1 (our patched build) of ordered supercells with the undoped lattice, on r²SCAN's structures (with rVV10 in a layered host), with no spin–orbit coupling. Our own script unfolds their bands onto the host's. It's over the k-points that were run, and counts the dopant's own bands. It's negative where they overlap, and isn't given where the carriers are clearly free or a band is partly filled."], "members": [{"member": "1.56% of the Si sites (7.6×10²⁰ cm⁻³)", "note": "It takes the site Si 2a, beside 4 C (quasi-cubic). Another site or form lies close, and the other methods might prefer it. In HSE06, r²SCAN, TASK and LAK it has a moment. In r²SCAN, TASK and LAK a band edge isn't well defined. In HSE06 other states lie between the host's edges, so the cell's own gap is narrower.", "HSE06": 0.002}, {"member": "2.78% of the Si sites (1.3×10²¹ cm⁻³)", "note": "It takes the site Si 2a, beside 4 C (quasi-cubic). Another site or form lies close, and the other methods might prefer it. In HSE06, r²SCAN, TASK and LAK it has a moment. In HSE06, r²SCAN, TASK and LAK a band edge isn't well defined.", "HSE06": 0.113, "r²SCAN": -0.041, "TASK": -0.058, "LAK": -0.028}, {"member": "6.25% of the Si sites (3.0×10²¹ cm⁻³)", "note": "It takes the site Si 2a, beside 4 C (quasi-cubic). Another site or form lies close, and the other methods might prefer it. In HSE06, r²SCAN, TASK and LAK it has a moment. In HSE06, r²SCAN, TASK and LAK a band edge isn't well defined.", "HSE06": 0.33, "r²SCAN": 0.025, "TASK": 0.008, "LAK": 0.05}], "agreement": {"margin": 0.01, "all methods": {"on_each_member's_sign": {"agree": 0, "disagree": 1, "too_close_to_tell": 1}, "on_each_pair's_order": {"agree": 1, "disagree": 0}}, "r²SCAN against HSE06": {"on_each_member's_sign": {"agree": 1, "disagree": 1}, "on_each_pair's_order": {"agree": 1, "disagree": 0}, "mean_difference": -0.229, "mean_absolute_difference_as_percent_of_the_mean_size": 103.6, "mean_absolute_difference_in_changes_between_members_as_percent_of_their_mean_size": 69.6}, "TASK against HSE06": {"on_each_member's_sign": {"agree": 0, "disagree": 1, "too_close_to_tell": 1}, "on_each_pair's_order": {"agree": 1, "disagree": 0}, "mean_difference": -0.246, "mean_absolute_difference_as_percent_of_the_mean_size": 111.3, "mean_absolute_difference_in_changes_between_members_as_percent_of_their_mean_size": 69.6}, "LAK against HSE06": {"on_each_member's_sign": {"agree": 1, "disagree": 1}, "on_each_pair's_order": {"agree": 1, "disagree": 0}, "mean_difference": -0.211, "mean_absolute_difference_as_percent_of_the_mean_size": 95.0, "mean_absolute_difference_in_changes_between_members_as_percent_of_their_mean_size": 64.1}}}, {"quantity": "the lattice's mean linear strain over the dopants' density, in Å³", "methods_and_checks": ["r²SCAN in VASP 6.6.1 (our patched build): the stress of an ordered supercell, relaxed at the undoped lattice, over the host's stiffness. Against measured lattices, for 17 dopants in Si, Ge, diamond, GaAs, GaSb and two oxides, the median error in the strain over the dopants' density was 0.25 Å³, or 9%, with every sign right, which passed our check. In those oxides, Nb's in SrTiO₃ was 1% too large, and Sn's in In₂O₃ 37% too small. It has no layered host."], "members": [{"member": "1.56% of the Si sites (7.6×10²⁰ cm⁻³)", "note": "It takes the site Si 2a, beside 4 C (quasi-cubic). Another site or form lies close, and the other methods might prefer it. In HSE06, r²SCAN, TASK and LAK it has a moment. In r²SCAN, TASK and LAK a band edge isn't well defined. In HSE06 other states lie between the host's edges, so the cell's own gap is narrower.", "r²SCAN": 2.46}, {"member": "2.78% of the Si sites (1.3×10²¹ cm⁻³)", "note": "It takes the site Si 2a, beside 4 C (quasi-cubic). Another site or form lies close, and the other methods might prefer it. In HSE06, r²SCAN, TASK and LAK it has a moment. In HSE06, r²SCAN, TASK and LAK a band edge isn't well defined.", "r²SCAN": 2.42}, {"member": "6.25% of the Si sites (3.0×10²¹ cm⁻³)", "note": "It takes the site Si 2a, beside 4 C (quasi-cubic). Another site or form lies close, and the other methods might prefer it. In HSE06, r²SCAN, TASK and LAK it has a moment. In HSE06, r²SCAN, TASK and LAK a band edge isn't well defined.", "r²SCAN": 2.33}]}]}